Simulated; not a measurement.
{"step": "HCOOH* → HCO* + OH*", "covered_by": "CH2CHCH2*, 3 in the cell, or 2.9 a nm²", "face": "Ir(111)", "about": "Part of a network of reactions for the thermal atomic layer deposition of Ir on itself. The slab was cut from the crystal at rev-vdW-DF2's lattice (a = 3.859 Å), and is 11.1 Å thick, with its lowest 67% of atoms held. In rev-vdW-DF2's tests of this slab with Cl, CO and an adatom, a finer k-mesh than the energies' moved an energy of adsorption by up to 0.02 eV (1.0%), a wider cell (where the site was the same) by 0.05 eV (2.3%), and more held layers by 0.06 eV (2.9%), where the percentages are of those energies' mean size.", "method": "Plane-wave PAW DFT in our DFT code. rev-vdW-DF2 made the structures and vibrations, from starts that learned potentials proposed, and r²SCAN+rVV10, optB88-vdW and RPBE are single points on those structures. optB88-vdW is close kin to rev-vdW-DF2, so their agreement shows little. RPBE has no dispersion, so it binds large fragments too weakly, to the slab and to each other. A star marks what is adsorbed. Energies are electronic, with no zero-point energy unless they say so. PET-MAD ran with D3 dispersion. The slab is Ir96, with its lowest 64 atoms held, in a cell of 1.03 nm² by 27.5 Å, with a dipole correction. Its k-mesh is 2×2 shifted for structures and 3×3 shifted for energies, which are extrapolated from a Gaussian smearing of 0.2 eV. Each energy had a search for lower electronic states. rev-vdW-DF2's also tested for a magnet, and the other methods have spin only where it found one. In a bond or a structure the slab's atoms are marked (s) and the layer's (l), and z is from the slab's highest atom under the layer alone. Atoms count as bonded within 1.22 times the sum of their covalent radii plus 0.1 Å, and hollows of different stacking aren't told apart. Wavenumbers are with the slab held still, so by the reduced mass the stretch of a bond to one of its atoms is too low, by up to about half where that atom is much the lighter. The layer is held still too, so the stretch of a heavy atom's bond to one of its light atoms can be several times too low. The layer's copies are spectators, and whatever the equation names is added to them. Every structure has that same count, which stay whole on the slab but are arranged anew, and its energy is taken against the layer alone, as its own search arranged it, which needn't be the lowest way. What is added can squeeze the spectators into the rest of a small cell, which can cost more than on a wide face at this coverage. Only a metal atom that is added, bare or in a complex, may bond to spectators, and not if one of its ligands is their like. Any other bond to one counts as another species, and so as another step. Whether such a layer would form, or last at a process's temperature, isn't tested here. Each reactant and product is at its lowest found, in a cell of its own with the whole layer.", "the_layer_alone_in_rev-vdW-DF2": {"copies_by_their_bonds": {"C to 1 Ir (×3)": 3}}, "search": "The learned potential PET-MAD began 18 scans and 40 guesses with the bonds half made, tried tops in 64 further arrangements of the spectators, and refined the lowest. DFT tried 3 of its lowest paths, and a lower one may exist. Moves between sites, of the spectators too, are taken to be faster than the step.", "known_errors": ["Against 15 barriers of small molecules on Ru, Rh, Ir and NiAl, derived from measurements (three are those of functionals that match molecular beams, one of them RPBE), the mean absolute error was 0.41 eV (46% of the mean size) in rev-vdW-DF2, 0.50 (55%) in r²SCAN+rVV10, 0.35 (39%) in optB88-vdW and 0.16 (18%) in RPBE. On average rev-vdW-DF2 put the 7 from the gas 0.56 eV (77%) too low, the 5 splittings on the surface 0.29 eV (31%) too low and the 3 recombinations 0.28 eV (22%) too high. In rev-vdW-DF2, 29 differences between them of over 0.2 eV (0.87 on average) were 58% off, and 86% had the right sign. So rev-vdW-DF2 missed our pass mark (0.2 eV and 25%, with differences under 50% off and 85% right in sign). RPBE met it. Trends between faces are barely tested. No measured case had a halogen, a precursor or a large ligand, or was on Mo or a silicide.", "That check is of clean faces. Among spectators only two values were checked, water's binding among O on Ru and CO's barrier to burning among O on Rh (with 0.44 of a layer, against the measured 0.5), and the mean absolute error was 0.18 eV (20% of the mean size) in rev-vdW-DF2, 0.33 (37%) in r²SCAN+rVV10, 0.18 (21%) in optB88-vdW and 0.27 (30%) in RPBE. These are too few for a pass.", "A lower arrangement may exist. A fragment that is no step's reactant has seldom had such a start.", "Of 161 random states and tops on covered faces, a search twice as long from another seed found one lower by over 0.1 eV for 29 (18%), by 1.12 eV at most, and only a higher one for 25. It found one for 1 of the 2 that had none.", "In 14 random cases with no spin in the narrower cells, VASP's r²SCAN+rVV10 gave the saddles' heights over their two ends within 0.008 eV of this program's on average (1.0% of their mean size), and 0.04 eV at worst."], "outcome": "The top is a saddle that was converged on DFT's forces, with a negative curvature along its mode. DFT relaxations from its two sides gave the structures before and after it. Those could stop at 0.05 eV/Å, so either may be a shelf and no true minimum.", "top_above_the_reactants_eV": {"covered": {"rev-vdW-DF2": 0.32, "r²SCAN+rVV10": 0.22, "optB88-vdW": 0.39, "RPBE": 0.79, "range": "0.57 eV, 133% of their mean size (0.17 eV without RPBE)"}, "clean": {"rev-vdW-DF2": 0.39, "r²SCAN+rVV10": 0.32, "optB88-vdW": 0.39, "RPBE": 0.68}}, "top_above_the_free_molecule_eV": {"covered": {"rev-vdW-DF2": -0.32, "r²SCAN+rVV10": -0.65, "optB88-vdW": -0.29, "RPBE": 1.14, "range": "1.79 eV, 298% of their mean size (0.36 eV without RPBE)", "signs": "differ, but only by RPBE's"}, "clean": {"rev-vdW-DF2": -0.35, "r²SCAN+rVV10": -0.65, "optB88-vdW": -0.37, "RPBE": 0.62}}, "top_above_the_products_eV": {"covered": {"rev-vdW-DF2": 0.37, "r²SCAN+rVV10": 0.4, "optB88-vdW": 0.38, "RPBE": 0.37, "range": "0.03 eV, 8% of their mean size (0.03 eV without RPBE)"}, "clean": {"rev-vdW-DF2": 0.27, "r²SCAN+rVV10": 0.32, "optB88-vdW": 0.27, "RPBE": 0.3}}, "reaction_energy_eV": {"covered": {"rev-vdW-DF2": -0.04, "r²SCAN+rVV10": -0.19, "optB88-vdW": 0.01, "RPBE": 0.41, "range": "0.60 eV, 369% of their mean size (0.20 eV without RPBE)", "signs": "differ, but only by RPBE's"}, "clean": {"rev-vdW-DF2": 0.11, "r²SCAN+rVV10": 0.0, "optB88-vdW": 0.12, "RPBE": 0.38}}, "rise_of_the_top_from_the_clean_face_eV": {"rev-vdW-DF2": 0.04, "r²SCAN+rVV10": 0.0, "optB88-vdW": 0.07, "RPBE": 0.51, "range": "0.51 eV, 329% of their mean size (0.07 eV without RPBE)", "signs": "too near zero to tell"}, "rates": {"about": "By transition-state theory, at kT/h over the highest in free energy of the top and the two sides, with no tunnelling, diffusion or count of equivalent paths. Where two fragments meet, a constant is per site, and is to be multiplied by both coverages. The adsorbate's atoms vibrate harmonically on a rigid slab, with imaginary modes and those under 50 cm⁻¹ raised to that, which understates the entropy of what is loosely bound. They leave out the layer's own vibrations and the entropy of its arrangements.", "°C": [200, 300, 400], "forward": {"rev-vdW-DF2_zero_point_change_to_the_top_eV": -0.02, "rev-vdW-DF2_prefactor_over_the_top_at_300_°C_per_s": "3.1e+11", "log10_rate_constant_per_s": {"rev-vdW-DF2": [8.2, 8.8, 9.2], "r²SCAN+rVV10": [9.3, 9.7, 10.0], "optB88-vdW": [7.5, 8.2, 8.7], "RPBE": [3.2, 4.7, 5.7], "range": [6.1, 5.0, 4.3], "range_without_RPBE": [1.8, 1.5, 1.3]}}, "backward": {"rev-vdW-DF2_zero_point_change_to_the_top_eV": 0.01, "rev-vdW-DF2_prefactor_over_the_top_at_300_°C_per_s": "2.3e+12", "log10_rate_constant_per_s": {"rev-vdW-DF2": [8.3, 9.0, 9.5], "r²SCAN+rVV10": [7.9, 8.7, 9.2], "optB88-vdW": [8.2, 8.9, 9.4], "RPBE": [8.2, 9.0, 9.5], "range": [0.4, 0.3, 0.3], "range_without_RPBE": [0.4, 0.3, 0.3]}}, "from_the_gas": {"about": "Of an ideal gas that is trapped at every collision, and then either leaves or takes this step, on 15 sites a nm². It assumes a free way to where the path begins, which may be a ready hole in the layer, so the real chance may be orders of magnitude lower.", "collisions_per_site_and_s_at_10_Pa": [12000.0, 11000.0, 10000.0], "log10_chance_per_collision_if_the_way_in_is_free": {"rev-vdW-DF2": [-1.7, -2.2, -2.6], "r²SCAN+rVV10": [0.0, -0.1, -0.3], "optB88-vdW": [-2.0, -2.5, -2.7], "RPBE": [-17.2, -15.0, -13.4], "range": [17.2, 14.9, 13.1], "range_without_RPBE": [2.0, 2.4, 2.4]}}}, "in_rev-vdW-DF2": {"apart": {"HCOOH*": "O to 1 Ir", "HCO*": "C to 1 Ir; O to 1 Ir", "OH*": "O to 1 Ir"}, "along_the_path": {"before": {"eV_against_the_top_on_the_structures_mesh": -0.1, "parting_C2–O4_Å": 1.54, "bonded": "O to 1 Ir (×2); C to 1 Ir"}, "top": {"eV_against_the_top_on_the_structures_mesh": 0.0, "parting_C2–O4_Å": 1.96, "bonded": "O to 1 Ir (×2); C to 1 Ir"}, "after": {"eV_against_the_top_on_the_structures_mesh": -0.08, "parting_C2–O4_Å": 2.48, "bonded": "O to 1 Ir (×2); C to 1 Ir"}}, "at_the_top": {"bonds_to_the_slab_Å": {"O1–Ir(s)": [2.15], "C2–Ir(s)": [2.03], "O4–Ir(s)": [2.1]}, "own_bonds_Å": {"O1–C2": 1.29, "C2–H3": 1.11, "O4–H5": 0.98}, "bader_charge_e": -0.69, "bader_charges_e": {"O1": -1.07, "C2": 0.73, "H3": 0.06, "O4": -0.94, "H5": 0.53}, "work_function_eV": {"the_layer_alone": 4.14, "with_it": 4.22}, "wavenumbers_cm-1": "226i 150 197 244 376 403 431 595 703 831 940 1184 1255 2898 3589", "to_the_nearest_spectators_Å": ["H3–H(l) 2.16", "O1–H(l) 2.38", "H3–H(l) 2.51"], "structure_Å": "O1 0.00 0.00 1.84; C2 -1.24 0.34 1.73; H3 -1.84 0.29 2.66; O4 -1.06 2.28 1.86; H5 -0.17 2.31 2.26; Ir(s) 0.63 0.10 -0.21; Ir(s) -2.07 0.14 -0.10; Ir(s) -0.77 2.52 -0.21; H(l) -3.24 -1.35 2.48; H(l) 1.84 -1.41 2.40; H(l) -4.07 1.34 2.19"}}, "notes": ["In RPBE the reactant lies above the free molecule at this structure, so barriers and rates from that state mean little there."], "doubts": ["The barrier to getting through the layer from the gas has no estimate here, and may be what limits this step."], "run_times": ["a search for a fragment's layers with the learned potential PET-MAD (152 atoms): 3,305 s on 16 vCPUs (AMD EPYC).", "anneals by molecular dynamics, and relaxations with a learned potential, and not DFT (120 atoms): 92 s on one shared H100.", "relaxations with a learned potential, and not DFT (120 atoms): 2 s on one shared H100.", "rev-vdW-DF2 relaxation of a slab in our DFT code, 5 runs (120 atoms): 112 to 184 s each on 16 vCPUs (AMD EPYC).", "rev-vdW-DF2 single point on a slab in our DFT code, with a search for lower electronic states, 4 runs (120 to 125 atoms): 62 to 1,056 s each on 16 vCPUs (AMD EPYC, Intel Xeon).", "a search for a fragment's poses with the learned potential PET-MAD (101 atoms): 772 s on 16 vCPUs (AMD EPYC).", "a search for a step's saddles with the learned potential PET-MAD, 2 runs (101 to 125 atoms): 1,410 to 2,665 s each on 16 vCPUs (AMD EPYC).", "a search for a fragment's poses among spectators with the learned potential PET-MAD (125 atoms): 786 s on 16 vCPUs (Intel Xeon).", "rev-vdW-DF2 search for a saddle and its ends in our DFT code, with the learned potential PET-MAD choosing the steps (125 atoms): 1,078 s on 16 vCPUs (AMD EPYC).", "r²SCAN+rVV10 single point on a slab in our DFT code, with a search for lower electronic states, 2 runs (120 to 125 atoms): 332 to 419 s each on 16 vCPUs (AMD EPYC).", "optB88-vdW single point on a slab in our DFT code, with a search for lower electronic states, 2 runs (120 to 125 atoms): 70 to 81 s each on 16 vCPUs (AMD EPYC).", "RPBE single point on a slab in our DFT code, with a search for lower electronic states, 2 runs (120 to 125 atoms): 95 to 140 s each on 16 vCPUs (AMD EPYC, Intel Xeon).", "rev-vdW-DF2 force constants of an adsorbate by finite differences in our DFT code (125 atoms): 2,302 s on 16 vCPUs (Intel Xeon)."]}